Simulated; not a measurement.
{"material": "SrHf₀.₇₅Sn₀.₂₅O₃/PbHf₀.₂₅Sn₀.₇₅O₃ on BaZr₀.₇₅Sn₀.₂₅O₃(001)", "family": "junctions of perovskite oxides", "design": {"substrate": "BaZr0.75Sn0.25O3", "face": "001", "first": "SrHf0.75Sn0.25O3", "second": "PbHf0.25Sn0.75O3"}, "junction": "SrHf₀.₇₅Sn₀.₂₅O₃/PbHf₀.₂₅Sn₀.₇₅O₃ on BaZr₀.₇₅Sn₀.₂₅O₃(001)", "structure": "perovskite", "substrate": "BaZr₀.₇₅Sn₀.₂₅O₃", "face": "(001)", "method": {"program": "dft", "version": "0.2.0 for most permittivities and relaxations of superlattices", "settings": "PAW at 520 eV. Each layer is relaxed in r²SCAN as a strained bulk crystal. Its band edges are those of a dielectric-dependent hybrid, which is PBE0 with its share of exact exchange set once to the inverse of the layer's electronic permittivity in r²SCAN. r²SCAN adds the shifts from a finer k-mesh and from spin–orbit coupling. The potentials at the atoms of an r²SCAN superlattice line up the two layers, whose middles are held while the interfaces relax, and the barriers are the mean of its two interfaces'."}, "check_against_measurements": {"summary": "The barrier for holes was compared with five measured junctions (Schafranek et al., 2011; Treske et al., 2015; Baniecki et al., 2017; Kim et al., 2019; Hoffmann et al., 2026), which are too few for a verdict. Two of the five are photoemission values that their authors think 0.3 and 0.4 eV too small, and two more junctions were left out since laboratories disagree. Its mean error was 0.58 eV in a value, more than the measured values' mean size of 0.34 eV, and 0.43 eV in a change between two junctions, which beats predicting no change (0.73 eV) only through one of the five. Two barriers calculated as 1.1 eV were measured as 0.16 and 0.30 eV, and one calculated as −0.54 eV as 0.15 eV. HSE06, which hadn't been chosen beforehand, did better on the same five, with 0.37 eV in a value and 0.16 eV in a change. The barrier for electrons did worse than predicting no change, with a mean error of 1.2 eV on six junctions, whose values were derived from valence offsets and gaps, or from tunnelling fits that their authors call underestimates (Kim et al., 2017 and 2019; Cho et al., 2021). Alloys and the gaps are unchecked.", "properties": {"barrier for holes": {"bar": "missed, with too few cases, an error in a change of 0.43 eV, against a bar of 0.35 and 0.73 for predicting no change, and an error in a value of 0.58 eV, against a bar of 0.17", "least_change_taken_as_resolved": "0.75 eV"}}, "failed": {"barrier for electrons": "an error in a change of 0.83 eV, against a bar of 0.13 and 0.27 for predicting no change"}}, "warnings": "An alloy is one small ordered cell, the interfaces are undoped, and the atoms don't vibrate. Whether a layer could be grown, or would relax its strain, separate or take another structure, is untested. Each bulk layer keeps a centre of inversion, so a ferroelectric is calculated unpolarised. The superlattice's free planes can polarise. In five junctions with a titanate, barring their moves in the plane changed the r²SCAN line-up by up to 0.05 eV. Relaxed in the DFT code's r²SCAN, eleven alloys' lattice constants lay from 0.1% below to 0.8% above the interpolated ones, so an alloy's strains can be out by that much. Two B cations in equal amounts are in rock-salt order, whose gap may be far from a random alloy's. The layers share an AO plane at one interface and a BO₂ plane at the other, and the barriers are the mean of the two. Those planes leave no charge even where the cations' valences differ, so any electron gas is left out.", "definitions": "The barrier for electrons is the second layer's conduction edge less the first's, and that for holes is the first's valence edge less the second's. Of the four methods, the last is the result, and the only one that the check against measurements speaks of. The substrate only sets the lattice in the plane. Strain is positive under tension, against a lattice that in an alloy is interpolated linearly between calculated ones.", "barriers_from_the_first_layer_into_the_second_eV": {"r²SCAN": {"electrons": -1.281, "holes": -0.38}, "HSE06": {"electrons": -1.412, "holes": -0.565}, "dielectric-dependent hybrid": {"electrons": -1.596, "holes": -0.932}, "that hybrid with spin–orbit coupling": {"electrons": -1.927, "holes": -0.916}}, "calculated_alignment": "straddling (type I)", "layers": [{"material": "SrHf₀.₇₅Sn₀.₂₅O₃", "is_an_ordered_model_of_an_alloy": true, "strains_along_the_cell_vectors_in_the_plane_percent": [2.69, 2.69], "principal_strains_in_the_plane_percent": [2.69, 2.69], "strain_along_the_growth_percent": -1.61, "mean_bonds_A": {"Hf–O": 2.1, "Sn–O": 2.093}, "mean_B_O_B_angles_degrees": {"in the plane": 161.5, "across the plane": 155.5}, "electronic_permittivity_r2scan": 4.03, "share_of_exact_exchange": 0.248, "orbitals_of_the_edges_r2scan": {"valence": {"O 2p": 0.995}, "conduction": {"O 2s": 0.219, "O 2p": 0.127, "Hf 6s": 0.076, "Hf 5d": 0.133, "Sn 5s": 0.282, "Sr 4s": 0.008, "Sr 5s": 0.15}}, "gap_eV": {"r²SCAN": 4.506, "HSE06": 5.465, "dielectric-dependent hybrid": 6.191, "that hybrid with spin–orbit coupling": 6.193}, "structure_before_relaxing_A": {"symbols": ["O", "O", "O", "O", "O", "O", "O", "O", "O", "O", "O", "O", "Hf", "Hf", "Hf", "Sn", "Sr", "Sr", "Sr", "Sr"], "cell": [[5.921, 0.0, 0.0], [0.0, 5.921, 0.0], [0.0, 0.0, 8.025248]], "positions": [[1.332225, 1.628275, -0.20064], [4.292725, 1.332225, 0.20064], [1.628275, 4.588775, -0.20064], [4.588775, 4.292725, 0.20064], [0.296037, 0.0, 2.006312], [2.664463, 2.9605, 2.006312], [1.332225, 1.628275, 4.213264], [4.292725, 1.332225, 3.811984], [1.628275, 4.588775, 4.213264], [4.588775, 4.292725, 3.811984], [-0.296037, 0.0, 6.018936], [3.256537, 2.9605, 6.018936], [0.0, 0.0, 0.0], [2.9605, 2.9605, 0.0], [0.0, 0.0, 4.012624], [2.9605, 2.9605, 4.012624], [2.9605, 0.0, 2.006312], [0.0, 2.9605, 2.006312], [2.9605, 0.0, 6.018936], [0.0, 2.9605, 6.018936]]}, "structure_after_relaxing_A": {"symbols": ["O", "O", "O", "O", "O", "O", "O", "O", "O", "O", "O", "O", "Hf", "Hf", "Hf", "Sn", "Sr", "Sr", "Sr", "Sr"], "cell": [[5.921, 0.0, 0.0], [-0.0, 5.921, 0.0], [0.000209, 0.007477, 8.022761]], "positions": [[1.356219, 1.615926, 7.727918], [4.314756, 1.355621, 0.289553], [1.606453, 4.572856, 7.733207], [4.564989, 4.312552, 0.294842], [0.42918, 0.083509, 2.006523], [2.531456, 3.035953, 2.019424], [1.369489, 1.597286, 4.31533], [4.32775, 1.371336, 3.714735], [1.593459, 4.557141, 4.308025], [4.551719, 4.331191, 3.707431], [5.492029, -0.076032, 6.016237], [3.389753, 2.892524, 6.003336], [0.0, -0.0, 0.0], [2.9605, 2.9605, 0.0], [0.000104, 0.003739, 4.01138], [2.960604, 2.964239, 4.01138], [2.985618, -0.124502, 2.0172], [-0.036734, 2.839732, 2.014575], [2.935591, 0.131979, 6.00556], [0.036942, 3.088745, 6.008186]]}}, {"material": "PbHf₀.₂₅Sn₀.₇₅O₃", "is_an_ordered_model_of_an_alloy": true, "strains_along_the_cell_vectors_in_the_plane_percent": [2.56, 2.56], "principal_strains_in_the_plane_percent": [2.56, 2.56], "strain_along_the_growth_percent": -2.23, "mean_bonds_A": {"Hf–O": 2.098, "Sn–O": 2.089}, "mean_B_O_B_angles_degrees": {"in the plane": 161.9, "across the plane": 157.6}, "electronic_permittivity_r2scan": 5.58, "share_of_exact_exchange": 0.179, "orbitals_of_the_edges_r2scan": {"valence": {"O 2s": 0.005, "O 2p": 0.76, "Sn 5p": 0.011, "Pb 6s": 0.218}, "conduction": {"O 2s": 0.136, "O 2p": 0.083, "Hf 5d": 0.015, "Sn 5s": 0.01, "Pb 6p": 0.751}}, "gap_eV": {"r²SCAN": 2.845, "HSE06": 3.488, "dielectric-dependent hybrid": 3.663, "that hybrid with spin–orbit coupling": 3.349}, "structure_before_relaxing_A": {"symbols": ["O", "O", "O", "O", "O", "O", "O", "O", "O", "O", "O", "O", "Hf", "Sn", "Sn", "Sn", "Pb", "Pb", "Pb", "Pb"], "cell": [[5.921, 0.0, 0.0], [0.0, 5.921, 0.0], [0.0, 0.0, 8.040941]], "positions": [[1.332225, 1.628275, -0.20103], [4.292725, 1.332225, 0.20103], [1.628275, 4.588775, -0.20103], [4.588775, 4.292725, 0.20103], [0.296041, 0.0, 2.010235], [2.664459, 2.9605, 2.010235], [1.332225, 1.628275, 4.2215], [4.292725, 1.332225, 3.819441], [1.628275, 4.588775, 4.2215], [4.588775, 4.292725, 3.819441], [-0.296041, 0.0, 6.030706], [3.256541, 2.9605, 6.030706], [0.0, 0.0, 0.0], [2.9605, 2.9605, 0.0], [0.0, 0.0, 4.020471], [2.9605, 2.9605, 4.020471], [2.9605, 0.0, 2.010235], [0.0, 2.9605, 2.010235], [2.9605, 0.0, 6.030706], [0.0, 2.9605, 6.030706]]}, "structure_after_relaxing_A": {"symbols": ["O", "O", "O", "O", "O", "O", "O", "O", "O", "O", "O", "O", "Hf", "Sn", "Sn", "Sn", "Pb", "Pb", "Pb", "Pb"], "cell": [[5.921, 0.0, 0.0], [0.0, 5.921, 0.0], [0.000245, 0.000282, 7.981708]], "positions": [[1.486087, 1.485029, 7.670003], [4.434901, 1.484521, 0.310007], [1.486344, 4.436761, 7.6717], [4.435158, 4.436253, 0.311705], [0.360692, -0.00068, 2.014867], [2.532684, 2.95078, 2.003912], [1.486415, 1.480737, 4.346787], [4.435819, 1.481148, 3.636677], [1.485427, 4.440134, 4.345031], [4.43483, 4.440546, 3.634921], [5.560553, 0.000962, 5.966841], [3.388562, 2.970502, 5.977796], [0.0, 0.0, 0.0], [2.9605, 2.9605, 0.0], [0.000123, 0.000141, 3.990854], [2.960623, 2.960641, 3.990854], [3.093418, 0.010148, 2.00442], [-0.112854, 2.964722, 2.001278], [2.827827, -0.009866, 5.977288], [0.113099, 2.95656, 5.98043]]}}], "superlattice": {"thicknesses_A": {"PbHf₀.₂₅Sn₀.₇₅O₃": 21.9, "SrHf₀.₇₅Sn₀.₂₅O₃": 26.1}, "atoms_held": [1, 3, 6, 8, 11, 14, 17, 20, 23, 26, 29, 31, 34, 36, 39, 42, 45, 48, 51, 53, 56, 59, 63, 66, 70, 73, 76, 79, 82, 85, 89, 92, 95, 98, 102, 105, 108, 111, 115, 118], "structure_before_relaxing_A": {"symbols": ["O", "O", "O", "O", "O", "O", "O", "O", "O", "O", "O", "O", "O", "O", "O", "O", "O", "O", "O", "O", "O", "O", "O", "O", "O", "O", "O", "O", "O", "O", "O", "O", "O", "Hf", "Hf", "Hf", "Sn", "Sn", "Sn", "Sn", "Sn", "Sn", "Sn", "Sn", "Pb", "Pb", "Pb", "Pb", "Pb", "Pb", "Pb", "Pb", "Pb", "Pb", "Pb", "O", "O", "O", "O", "O", "O", "O", "O", "O", "O", "O", "O", "O", "O", "O", "O", "O", "O", "O", "O", "O", "O", "O", "O", "O", "O", "O", "O", "O", "O", "O", "O", "O", "O", "O", "O", "O", "O", "O", "Hf", "Hf", "Hf", "Hf", "Hf", "Hf", "Hf", "Hf", "Hf", "Hf", "Sn", "Sn", "Sn", "Sr", "Sr", "Sr", "Sr", "Sr", "Sr", "Sr", "Sr", "Sr", "Sr", "Sr", "Sr", "Sr"], "cell": [[5.921, 0.0, 0.0], [0.0, 5.921, 0.0], [0.001353, 0.025076, 48.02367]], "positions": [[1.487195, 1.509823, 47.711965], [1.486087, 1.485029, 7.670003], [1.486332, 1.485311, 15.651711], [4.435146, 1.484803, 8.291715], [4.435391, 1.485085, 16.273423], [1.487452, 4.461555, 47.713662], [1.486344, 4.436761, 7.6717], [1.486589, 4.437043, 15.653408], [4.435403, 4.436535, 8.293413], [4.435648, 4.436817, 16.275121], [0.360692, 5.92032, 2.014867], [0.360937, 5.920602, 9.996575], [0.361182, 5.920884, 17.978283], [2.532684, 2.95078, 2.003912], [2.532929, 2.951062, 9.98562], [2.533174, 2.951344, 17.967328], [1.486415, 1.480737, 4.346787], [1.48666, 1.481019, 12.328495], [1.486905, 1.481301, 20.310203], [4.435819, 1.481148, 3.636677], [4.436064, 1.48143, 11.618385], [4.436309, 1.481712, 19.600093], [1.485427, 4.440134, 4.345031], [1.485672, 4.440416, 12.326739], [1.485917, 4.440698, 20.308447], [4.43483, 4.440546, 3.634921], [4.435075, 4.440828, 11.616629], [4.43532, 4.44111, 19.598337], [5.560553, 5.921962, 5.966841], [5.560798, 5.922244, 13.948549], [3.388562, 2.970502, 5.977796], [3.388807, 2.970784, 13.959504], [3.389052, 2.971066, 21.941212], [-0.0, -0.0, 0.0], [0.000245, 5.921282, 7.981708], [0.00049, 5.921564, 15.963416], [2.960745, 2.960782, 7.981708], [2.96099, 2.961064, 15.963416], [0.000123, 5.921141, 3.990854], [0.000368, 5.921423, 11.972562], [0.000613, 5.921705, 19.95427], [2.960623, 2.960641, 3.990854], [2.960868, 2.960923, 11.972562], [2.961113, 2.961205, 19.95427], [3.093418, 0.010148, 2.00442], [3.093663, 0.01043, 9.986128], [3.093908, 0.010712, 17.967836], [5.808146, 2.964722, 2.001278], [5.808391, 2.965004, 9.982986], [5.808636, 2.965286, 17.964694], [2.827827, 5.911134, 5.977288], [2.828072, 5.911416, 13.958996], [0.113099, 2.95656, 5.98043], [0.113344, 2.956842, 13.962138], [0.113589, 2.957124, 21.943846], [1.356736, 1.611094, 23.660545], [1.356945, 1.618571, 31.683306], [1.357154, 1.626048, 39.706067], [4.315482, 1.358266, 24.244941], [4.315691, 1.365743, 32.267702], [4.3159, 1.37322, 40.290463], [4.314756, 1.355621, 0.289553], [1.60697, 4.568024, 23.665834], [1.607179, 4.575501, 31.688595], [1.607388, 4.582978, 39.711356], [4.565715, 4.315197, 24.25023], [4.565924, 4.322674, 32.272991], [4.566133, 4.330151, 40.295752], [4.564989, 4.312552, 0.294842], [0.429906, 0.086154, 25.961911], [0.430115, 0.093631, 33.984672], [0.430324, 0.101108, 42.007433], [2.532182, 3.038598, 25.974812], [2.532391, 3.046075, 33.997573], [2.5326, 3.053552, 42.020334], [1.370215, 1.599931, 28.270718], [1.370424, 1.607408, 36.293479], [1.370633, 1.614885, 44.31624], [4.328476, 1.373981, 27.670123], [4.328685, 1.381458, 35.692884], [4.328894, 1.388935, 43.715645], [1.594185, 4.559786, 28.263413], [1.594394, 4.567263, 36.286174], [1.594603, 4.57474, 44.308935], [4.552445, 4.333836, 27.662819], [4.552654, 4.341313, 35.68558], [4.552863, 4.34879, 43.708341], [5.492546, 5.840136, 21.948864], [5.492755, 5.847613, 29.971625], [5.492964, 5.85509, 37.994386], [5.493173, 5.862567, 46.017147], [3.390479, 2.895169, 29.958724], [3.390688, 2.902646, 37.981485], [3.390897, 2.910123, 46.004246], [0.000726, 5.923645, 23.955388], [0.000935, 5.931122, 31.978149], [0.001144, 5.938599, 40.00091], [2.961226, 2.963145, 23.955388], [2.961435, 2.970622, 31.978149], [2.961644, 2.978099, 40.00091], [2.9605, 2.9605, 0.0], [0.00083, 5.927384, 27.966768], [0.001039, 5.934861, 35.989529], [0.001248, 5.942338, 44.01229], [2.96133, 2.966884, 27.966768], [2.961539, 2.974361, 35.989529], [2.961748, 2.981838, 44.01229], [2.986344, 5.799143, 25.972588], [2.986553, 5.80662, 33.995349], [2.986762, 5.814097, 42.01811], [5.884992, 2.842377, 25.969963], [5.885201, 2.849854, 33.992724], [5.88541, 2.857331, 42.015485], [2.936108, 0.127147, 21.938187], [2.936317, 0.134624, 29.960948], [2.936526, 0.142101, 37.983709], [2.936735, 0.149578, 46.00647], [0.037668, 3.09139, 29.963574], [0.037877, 3.098867, 37.986335], [0.038086, 3.106344, 46.009096]]}, "structure_after_relaxing_A": {"symbols": ["O", "O", "O", "O", "O", "O", "O", "O", "O", "O", "O", "O", "O", "O", "O", "O", "O", "O", "O", "O", "O", "O", "O", "O", "O", "O", "O", "O", "O", "O", "O", "O", "O", "Hf", "Hf", "Hf", "Sn", "Sn", "Sn", "Sn", "Sn", "Sn", "Sn", "Sn", "Pb", "Pb", "Pb", "Pb", "Pb", "Pb", "Pb", "Pb", "Pb", "Pb", "Pb", "O", "O", "O", "O", "O", "O", "O", "O", "O", "O", "O", "O", "O", "O", "O", "O", "O", "O", "O", "O", "O", "O", "O", "O", "O", "O", "O", "O", "O", "O", "O", "O", "O", "O", "O", "O", "O", "O", "O", "Hf", "Hf", "Hf", "Hf", "Hf", "Hf", "Hf", "Hf", "Hf", "Hf", "Sn", "Sn", "Sn", "Sr", "Sr", "Sr", "Sr", "Sr", "Sr", "Sr", "Sr", "Sr", "Sr", "Sr", "Sr", "Sr"], "cell": [[5.921, 0.0, 0.0], [0.0, 5.921, 0.0], [0.001353, 0.025076, 48.02367]], "positions": [[1.394651, 1.584836, 47.662513], [1.486087, 1.485029, 7.670003], [1.489194, 1.503164, 15.665587], [4.435146, 1.484803, 8.291715], [4.491569, 1.558466, 16.24807], [1.578777, 4.547312, 47.661888], [1.486344, 4.436761, 7.6717], [1.485026, 4.455069, 15.66396], [4.435403, 4.436535, 8.293413], [4.388424, 4.50279, 16.244272], [0.289849, 5.758255, 2.002531], [0.360937, 5.920602, 9.996575], [0.315503, 6.070405, 17.988427], [2.67255, 2.802126, 1.994476], [2.532929, 2.951062, 9.98562], [2.594556, 3.149992, 17.968153], [1.50723, 1.439753, 4.29688], [1.48666, 1.481019, 12.328495], [1.483696, 1.491775, 20.308715], [4.377938, 1.398124, 3.683982], [4.436064, 1.48143, 11.618385], [4.484337, 1.565247, 19.665236], [1.456588, 4.391251, 4.298625], [1.485672, 4.440416, 12.326739], [1.485943, 4.465921, 20.295779], [4.504583, 4.35135, 3.693618], [4.435075, 4.440828, 11.616629], [4.33015, 4.56905, 19.708748], [5.580992, 5.816666, 5.96456], [5.560798, 5.922244, 13.948549], [3.351714, 2.790654, 5.976937], [3.388807, 2.970784, 13.959504], [3.292668, 2.953356, 21.951511], [0.031323, 0.057608, -0.046055], [0.000245, 5.921282, 7.981708], [-0.014018, 5.897604, 15.956365], [2.960745, 2.960782, 7.981708], [2.965736, 2.949912, 15.955133], [0.001604, 5.952603, 3.988674], [0.000368, 5.921423, 11.972562], [0.010738, 5.879806, 19.976572], [2.95981, 2.999775, 3.992779], [2.960868, 2.960923, 11.972562], [2.954104, 2.961587, 19.965953], [3.081863, 0.284834, 1.993104], [3.093663, 0.01043, 9.986128], [3.047908, -0.232053, 17.978981], [5.799669, 3.232308, 1.998625], [5.808391, 2.965004, 9.982986], [5.813093, 2.709919, 17.976448], [2.860349, 6.146704, 5.968434], [2.828072, 5.911416, 13.958996], [0.113165, 3.142426, 5.966594], [0.113344, 2.956842, 13.962138], [0.140639, 2.761386, 21.934286], [1.386269, 1.587901, 23.694603], [1.356945, 1.618571, 31.683306], [1.359058, 1.626603, 39.699043], [4.334505, 1.37785, 24.269674], [4.315691, 1.365743, 32.267702], [4.318212, 1.377086, 40.285523], [4.297069, 1.310343, 0.169519], [1.617042, 4.582409, 23.746975], [1.607179, 4.575501, 31.688595], [1.606461, 4.583648, 39.70484], [4.526337, 4.365414, 24.28779], [4.565924, 4.322674, 32.272991], [4.565249, 4.333909, 40.290666], [4.593258, 4.263064, 0.176173], [0.420452, 0.114242, 25.964281], [0.430115, 0.093631, 33.984672], [0.434947, 0.107425, 41.995673], [2.533008, 3.016911, 25.989441], [2.532391, 3.046075, 33.997573], [2.529771, 3.058998, 42.006955], [1.365643, 1.599441, 28.280797], [1.370424, 1.607408, 36.293479], [1.358717, 1.631886, 44.292827], [4.324117, 1.361645, 27.68815], [4.328685, 1.381458, 35.692884], [4.320311, 1.384485, 43.704706], [1.602586, 4.563672, 28.259265], [1.594394, 4.567263, 36.286174], [1.605237, 4.591797, 44.283346], [4.564347, 4.319928, 27.664893], [4.552654, 4.341313, 35.68558], [4.561464, 4.346424, 43.696131], [5.515228, 6.057768, 21.943383], [5.49171, 5.839738, 29.974342], [5.492964, 5.85509, 37.994386], [5.505031, 5.85054, 45.998848], [3.391581, 2.897015, 29.9627], [3.390688, 2.902646, 37.981485], [3.386073, 2.90223, 45.974524], [0.004017, 5.863453, 23.974153], [0.000935, 5.931122, 31.978149], [0.001637, 5.940257, 39.993949], [2.987729, 2.941478, 23.97874], [2.961435, 2.970622, 31.978149], [2.96209, 2.979512, 39.99342], [2.937395, 3.020822, -0.052408], [-0.0009, 5.921107, 27.97278], [0.001039, 5.934861, 35.989529], [0.008083, 5.951043, 43.993114], [2.964586, 2.961469, 27.973426], [2.961539, 2.974361, 35.989529], [2.957642, 2.989786, 43.990823], [2.979117, 5.794857, 25.980022], [2.986553, 5.80662, 33.995349], [2.987673, 5.81436, 42.006813], [5.89555, 2.810822, 25.970919], [5.885201, 2.849854, 33.992724], [5.886153, 2.859096, 42.004607], [2.951438, -0.010898, 21.950999], [2.936646, 0.13463, 29.962021], [2.936526, 0.142101, 37.983709], [2.956921, 0.181591, 45.980603], [0.037419, 3.089878, 29.96396], [0.037877, 3.098867, 37.986335], [0.019461, 3.138033, 45.987413]]}}, "run_times": ["r²SCAN relaxation of a strained layer in the DFT code, 4 runs (20 atoms): 45 to 84 s each on 16 vCPUs (AMD EPYC).", "r²SCAN bands and permittivity of a strained layer in the DFT code, 2 runs (20 atoms): 105 to 186 s each on 16 vCPUs (AMD EPYC).", "r²SCAN, HSE06, dielectric-dependent hybrid and spin–orbit levels of a strained layer in the DFT code, 2 runs (20 atoms): 322 to 745 s each on 16 vCPUs (Intel Xeon).", "r²SCAN relaxation of the superlattice (120 atoms): 459 s on 16 vCPUs (Intel Xeon)."]}